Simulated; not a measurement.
{"molecule": "ZrPh(OMe)3", "what": "How trimethoxo(phenyl)zirconium ionises, takes up an electron and breaks into ions, in the gas", "formula": "C9H14O3Zr", "ligands": {"Ph": "phenyl", "OMe": "methoxo"}, "about": "Each species is calculated as one molecule in vacuum, in its lowest form found. Molecules are chosen to fill series, and some have never been made.", "series": ["The ions of MPh(OMe)3, in the gas", "The ions of Zr(OMe)3X, in the gas", "Ions by the loss of Ph from MPh(OMe)3, in the gas", "Ions by the loss of X from Zr(OMe)3X, in the gas", "Ions by the loss of OMe from MPh(OMe)3, in the gas", "Ions by the loss of OMe from Zr(OMe)3X, in the gas"], "method": {"program": "PySCF 2.15.1, with density fitting. Our own code converges most of its orbitals, by direct minimisation, moves the atoms, and does some of its sums in a faster order.", "structures": "Relaxed in ωB97X-D3(BJ) and def2-TZVP (def2-SVP on C and H past 12 atoms), with core potentials beyond Kr, and with diffuse s and p functions for an anion. Differences of its forces gave the harmonic vibrations. Hirshfeld's charges and spins rest on spherical, spin-restricted Hartree–Fock atoms in their ground configurations, with fractional fillings.", "search": "A neutral's shapes, conformers and spins were searched with the learned potential OrbMol-v2, and then with DFT. Each ion was relaxed in its likely spins, first in def2-SVP, from the neutral's structure, from forms that the potential proposed and, with up to 8 atoms, from stretched and bent ones. It's the lowest form that any start reached, even if its bonds changed. Other isomers weren't searched for, and may lie lower. For ZrPh(OMe)2⁺, a low form with other bonds that the search had passed over was then tried in ωB97M-V. Whatever its spin, such a further form is given only if, with the shared terms, it's over 0.05 eV below the first in ωB97M-V, and below it in another functional too.", "energies": "Differences of single points on those structures, with all electrons and scalar relativity (X2C), in x2c-TZVPPall with diffuse s, p and d functions (on H, x2c-TZVPall with a diffuse s). Each electronic state is the lowest found in ωB97X-D3(BJ), and the other methods start from it. Open shells are unrestricted, and so is a singlet where that was found to lower it. The main method is ωB97M-V, whose VV10 term is added after convergence, and B2GP-PLYP is a double hybrid. Each species has the spin that is lowest in ωB97M-V, unless all three other functionals put another lower. PBE0, and r²SCAN more so, tend to spread a hole or an extra electron too widely, which makes such ions too stable. An anion counts only if it holds its electron, in ωB97M-V and at its own structure, since the energy of one that doesn't depends on the basis.", "shared_terms": "Every method's value includes the same spin–orbit shift, from two-component X2C with Boettger's screening, in a split-valence basis, with 30% exact and 70% non-collinear Slater exchange, whose spin part is scaled where a transition metal's spin would otherwise change. In tests that scaling itself lowered a state by up to 0.14 eV (2% of an ionisation energy), and which states had it isn't recorded. The shift can also miss much of a degenerate level's lowering, which matters most in small radicals of heavy metals. Adiabatic values and thresholds are for 0 K, with the same unscaled zero-point energies. Vertical ones have none. An affinity is positive where the anion lies below the neutral.", "neutrals_whose_search_was_refined_in_PBE0-D3(BJ)_in_dft": ["ZrPh(OMe)3", "Zr(OMe)3", "Ph", "OCH3"]}, "checks_against_measurements": ["On 24 measured vertical ionisation energies of transition metals' compounds (d⁰ and d¹⁰ halides and oxides, metallocenes and two carbonyls), ωB97M-V is off by a mean of 0.22 eV (2.3%), which passes the limit of 5% that was set beforehand, as do its trends. It had no case like this one, so this counts as unchecked.", "On 23 measured adiabatic ionisation energies of transition metals' compounds (small oxides, carbonyls, Cp compounds and three monofluorides), ωB97M-V is off by a mean of 0.22 eV (2.9%), which passes the limit of 5% that was set beforehand, as do its trends. It had no case like this one, so this counts as unchecked.", "On 36 measured adiabatic electron affinities of transition metals' compounds (mostly oxides and carbonyls, with only two halides), ωB97M-V is off by a mean of 0.20 eV (9.8%), which passes the limit of 12% that was set beforehand, as do its trends. It had no case like this one, so this counts as unchecked.", "On 14 measured vertical detachment energies (two thirds of them of metal halides' closed-shell anions), ωB97M-V is off by a mean of 0.13 eV (2.7%), but that is too few to judge. It gave no value for 1 more. Its mean signed error is -2.0%, and its largest is 0.22 eV. Its differences between related molecules are 17% off, and 5 of the 5 that are clearly not zero have the right sign. The other methods' mean errors are PBE0-D3(BJ) 11.1% on 14, r²SCAN-D4 15.0% on 14, B2GP-PLYP-D3(BJ) 5.4% on 14, CCSD(T) 1.2% on 14.", "On 16 measured thresholds of dissociative ionisation (of halomethanes, three hydrides and three carbonyls), ωB97M-V is off by a mean of 0.25 eV (2.1%), which passes the limit of 3% that was set beforehand, as do its trends. It had no case like this one, so this counts as unchecked.", "Vertical affinities and the other thresholds have no check of their own."], "check_of_the_search": "120 of these molecules, of up to 25 atoms, were drawn at random and calculated again from other starts, with twice the search. Of 63 main-group ones, 59 kept their ionisation energies and adiabatic affinity within 0.05 eV (about 0.5% of an ionisation energy), and in 1 a value changed by over 0.2 eV or only one search found the ion. Of 57 with a transition metal, 54 kept their ionisation energies and adiabatic affinity within 0.05 eV (about 0.5% of an ionisation energy), and in none a value changed by over 0.2 eV or only one search found the ion.", "check_in_a_second_code": "Psi4 1.11 repeated ωB97M-V's single points for 56 small molecules drawn at random, from its own first guess and with no search for the electronic state. Of 99 adiabatic ionisation energies and affinities, 88 agree within 0.02 eV (about 0.2% of an ionisation energy, or 1% of an affinity), and 9 differ by over 0.1 eV. In 8 of those Psi4's total energies are the higher, as they would be if it stopped in a higher state. The median difference is 0.3 meV. ", "doubts": ["Some of these results are doubtful; see the notes after them."], "ionisation": {"vertical_ionisation_energy": {"eV": {"ωB97M-V": 8.51, "PBE0-D3(BJ)": 8.39, "r²SCAN-D4": 8.19, "B2GP-PLYP-D3(BJ)": 8.55}, "agreement": "They agree on its sign, and span 0.36 eV (4% of ωB97M-V's).", "of_which_eV": {"spin–orbit": 0.0}}, "adiabatic_ionisation_energy": {"the_ion_is": "rearranged", "eV": {"ωB97M-V": 7.64, "PBE0-D3(BJ)": 7.57, "r²SCAN-D4": 7.41, "B2GP-PLYP-D3(BJ)": 7.59}, "agreement": "They agree on its sign, and span 0.23 eV (3% of ωB97M-V's).", "of_which_eV": {"zero-point": 0.0, "spin–orbit": 0.0}}, "the_ion's_relaxation_from_the_neutral's_structure_in_ωB97M-V_eV": -0.87, "the_orbital_that_is_emptied_in_ωB97M-V": {"percent_on": {"C 2p": 95}, "rms_radius_Å": 1.9, "without_that_electron_it_is_a": "doublet"}, "notes": ["ZrPh(OMe)3⁺ has 3 new Zr–C contacts at a bonding distance (2.86, 2.87 Å).", "A spectrum is unlikely to show the adiabatic value, since that form is so unlike the neutral, and a barrier may lie between them.", "In the search's def2-SVP, the lowest form with the neutral's bonds is a doublet 0.1 eV higher, which may not be a minimum."]}, "attachment": {"adiabatic_electron_affinity": {"eV": {"ωB97M-V": -0.14, "PBE0-D3(BJ)": -0.08, "r²SCAN-D4": 0.01, "B2GP-PLYP-D3(BJ)": -0.24}, "agreement": "They leave its sign open, as one is within 0.05 eV of zero, and span 0.25 eV (179% of ωB97M-V's).", "of_which_eV": {"zero-point": 0.09, "spin–orbit": 0.0}}, "anion's_vertical_detachment_energy": {"eV": {"ωB97M-V": 0.8, "PBE0-D3(BJ)": 0.85, "r²SCAN-D4": 0.88, "B2GP-PLYP-D3(BJ)": 0.71}, "agreement": "They agree on its sign, and span 0.17 eV (21% of ωB97M-V's).", "of_which_eV": {"spin–orbit": 0.0}}, "the_extra_electron's_orbital_in_the_relaxed_anion_in_ωB97M-V": {"percent_on": {"Zr 4d": 64, "Zr 5s": 22, "C 2p": 6}, "rms_radius_Å": 2.1, "without_that_electron_it_is_a": "singlet"}, "notes": ["At the neutral's structure, ZrPh(OMe)3⁻ isn't bound in these calculations, so no vertical affinity is given.", "In ωB97M-V the anion lies above the neutral and a free electron, so it's at best metastable."]}, "breaking": {"a_threshold_is": "The least energy that an electron has to bring, for two parts at rest in their lowest forms. An ion can appear later than that, since no barrier or rate of breaking is calculated, and attachment happens only at the molecule's resonances, which aren't calculated either. A negative threshold means that the step gives out energy. To break a bond into neutrals or an ion pair, an electron usually has to excite the molecule first, which can take several eV more than the energy given. Only the breaks that are listed were calculated, and another, such as one within a ligand or the loss of H2 or HX, may need less.", "breaks": [{"parts": [{"species": "Zr(OMe)3", "name": "trimethoxozirconium", "spins": {"Zr(OMe)3": "doublet", "Zr(OMe)3⁺": "singlet", "Zr(OMe)3⁻": "singlet"}, "in_ωB97M-V_eV": {"adiabatic ionisation energy": 5.87, "adiabatic electron affinity": 0.25}}, {"species": "Ph", "name": "phenyl radical", "spins": {"Ph": "doublet", "Ph⁺": "singlet", "Ph⁻": "singlet"}, "in_ωB97M-V_eV": {"adiabatic ionisation energy": 8.08, "adiabatic electron affinity": 1.12}}], "thresholds": [{"bond dissociation energy at 0 K": "ZrPh(OMe)3 → Zr(OMe)3 + Ph", "eV": {"ωB97M-V": 3.53, "PBE0-D3(BJ)": 3.4, "r²SCAN-D4": 3.24, "B2GP-PLYP-D3(BJ)": 3.63}, "agreement": "They agree on its sign, and span 0.39 eV (11% of ωB97M-V's).", "of_which_eV": {"zero-point": -0.07, "spin–orbit": 0.0}}, {"dissociative ionisation": "e⁻ + ZrPh(OMe)3 → Zr(OMe)3⁺ + Ph + 2 e⁻", "eV": {"ωB97M-V": 9.41, "PBE0-D3(BJ)": 9.27, "r²SCAN-D4": 9.11, "B2GP-PLYP-D3(BJ)": 9.44}, "agreement": "They agree on its sign, and span 0.33 eV (4% of ωB97M-V's).", "of_which_eV": {"zero-point": -0.03, "spin–orbit": 0.0}, "dissociation_energy_of_ZrPh(OMe)3⁺_into_these_in_ωB97M-V_eV": 1.77}, {"dissociative ionisation": "e⁻ + ZrPh(OMe)3 → Zr(OMe)3 + Ph⁺ + 2 e⁻", "eV": {"ωB97M-V": 11.61, "PBE0-D3(BJ)": 11.64, "r²SCAN-D4": 11.48, "B2GP-PLYP-D3(BJ)": 11.79}, "agreement": "They agree on its sign, and span 0.31 eV (3% of ωB97M-V's).", "of_which_eV": {"zero-point": -0.13, "spin–orbit": 0.0}, "dissociation_energy_of_ZrPh(OMe)3⁺_into_these_in_ωB97M-V_eV": 3.97}, {"dissociative attachment": "e⁻ + ZrPh(OMe)3 → Zr(OMe)3⁻ + Ph", "eV": {"ωB97M-V": 3.28, "PBE0-D3(BJ)": 3.19, "r²SCAN-D4": 3.08, "B2GP-PLYP-D3(BJ)": 3.33}, "agreement": "They agree on its sign, and span 0.25 eV (8% of ωB97M-V's).", "of_which_eV": {"zero-point": -0.14, "spin–orbit": 0.0}, "dissociation_energy_of_ZrPh(OMe)3⁻_into_these_in_ωB97M-V_eV": 3.14}, {"dissociative attachment": "e⁻ + ZrPh(OMe)3 → Zr(OMe)3 + Ph⁻", "eV": {"ωB97M-V": 2.41, "PBE0-D3(BJ)": 2.48, "r²SCAN-D4": 2.39, "B2GP-PLYP-D3(BJ)": 2.57}, "agreement": "They agree on its sign, and span 0.18 eV (7% of ωB97M-V's).", "of_which_eV": {"zero-point": -0.14, "spin–orbit": 0.0}, "dissociation_energy_of_ZrPh(OMe)3⁻_into_these_in_ωB97M-V_eV": 2.27}, {"ion pair": "e⁻ + ZrPh(OMe)3 → Zr(OMe)3⁺ + Ph⁻ + e⁻", "eV": {"ωB97M-V": 8.28, "PBE0-D3(BJ)": 8.36, "r²SCAN-D4": 8.26, "B2GP-PLYP-D3(BJ)": 8.38}, "agreement": "They agree on its sign, and span 0.12 eV (1% of ωB97M-V's).", "of_which_eV": {"zero-point": -0.09, "spin–orbit": 0.0}}]}, {"parts": [{"species": "ZrPh(OMe)2", "name": "dimethoxo(phenyl)zirconium", "spins": {"ZrPh(OMe)2": "doublet", "ZrPh(OMe)2⁺": "singlet", "ZrPh(OMe)2⁻": "singlet"}, "in_ωB97M-V_eV": {"adiabatic ionisation energy, to ZrPh(OMe)2⁺ (rearranged)": 5.6, "adiabatic electron affinity": 0.42}, "notes": ["ZrPh(OMe)2⁺ has 1 new Zr–C contact at a bonding distance (2.51 Å) and 1 new Zr–H contact at a bonding distance (2.28 Å).", "In the search's def2-SVP, the lowest form with the neutral's bonds is a singlet 0.1 eV higher, which may not be a minimum."]}, {"species": "OCH3", "name": "methoxy radical", "spins": {"OCH3": "doublet", "OCH3⁺": "singlet", "OCH3⁻": "singlet"}, "in_ωB97M-V_eV": {"adiabatic ionisation energy, to OCH3⁺ (rearranged)": 7.17, "adiabatic electron affinity": 1.46}, "notes": ["OCH3⁺ has 1 stretched or broken C–H bond (1.89 Å) and 1 new O–H contact at a bonding distance (0.98 Å).", "In the search's def2-SVP, the lowest form with the neutral's bonds is a triplet 3.5 eV higher, which may not be a minimum."]}], "thresholds": [{"bond dissociation energy at 0 K": "ZrPh(OMe)3 → ZrPh(OMe)2 + OCH3", "eV": {"ωB97M-V": 5.04, "PBE0-D3(BJ)": 4.87, "r²SCAN-D4": 4.83, "B2GP-PLYP-D3(BJ)": 5.15}, "agreement": "They agree on its sign, and span 0.32 eV (6% of ωB97M-V's).", "of_which_eV": {"zero-point": -0.14, "spin–orbit": 0.0}}, {"dissociative ionisation": "e⁻ + ZrPh(OMe)3 → ZrPh(OMe)2⁺ (rearranged) + OCH3 + 2 e⁻", "eV": {"ωB97M-V": 10.63, "PBE0-D3(BJ)": 10.45, "r²SCAN-D4": 10.38, "B2GP-PLYP-D3(BJ)": 10.69}, "agreement": "They agree on its sign, and span 0.31 eV (3% of ωB97M-V's).", "of_which_eV": {"zero-point": -0.11, "spin–orbit": 0.0}, "dissociation_energy_of_ZrPh(OMe)3⁺_into_these_in_ωB97M-V_eV": 2.99}, {"dissociative ionisation": "e⁻ + ZrPh(OMe)3 → ZrPh(OMe)2 + OCH3⁺ (rearranged) + 2 e⁻", "eV": {"ωB97M-V": 12.21, "PBE0-D3(BJ)": 12.23, "r²SCAN-D4": 12.27, "B2GP-PLYP-D3(BJ)": 12.33}, "agreement": "They agree on its sign, and span 0.12 eV (1% of ωB97M-V's).", "of_which_eV": {"zero-point": -0.03, "spin–orbit": 0.0}, "dissociation_energy_of_ZrPh(OMe)3⁺_into_these_in_ωB97M-V_eV": 4.57}, {"dissociative attachment": "e⁻ + ZrPh(OMe)3 → ZrPh(OMe)2⁻ + OCH3", "eV": {"ωB97M-V": 4.62, "PBE0-D3(BJ)": 4.49, "r²SCAN-D4": 4.4, "B2GP-PLYP-D3(BJ)": 4.71}, "agreement": "They agree on its sign, and span 0.31 eV (7% of ωB97M-V's).", "of_which_eV": {"zero-point": -0.2, "spin–orbit": 0.0}, "dissociation_energy_of_ZrPh(OMe)3⁻_into_these_in_ωB97M-V_eV": 4.48}, {"dissociative attachment": "e⁻ + ZrPh(OMe)3 → ZrPh(OMe)2 + OCH3⁻", "eV": {"ωB97M-V": 3.58, "PBE0-D3(BJ)": 3.49, "r²SCAN-D4": 3.45, "B2GP-PLYP-D3(BJ)": 3.66}, "agreement": "They agree on its sign, and span 0.21 eV (6% of ωB97M-V's).", "of_which_eV": {"zero-point": -0.17, "spin–orbit": 0.0}, "dissociation_energy_of_ZrPh(OMe)3⁻_into_these_in_ωB97M-V_eV": 3.44}, {"ion pair": "e⁻ + ZrPh(OMe)3 → ZrPh(OMe)2⁺ (rearranged) + OCH3⁻ + e⁻", "eV": {"ωB97M-V": 9.17, "PBE0-D3(BJ)": 9.07, "r²SCAN-D4": 8.99, "B2GP-PLYP-D3(BJ)": 9.19}, "agreement": "They agree on its sign, and span 0.20 eV (2% of ωB97M-V's).", "of_which_eV": {"zero-point": -0.14, "spin–orbit": 0.0}}]}], "notes": ["In ωB97M-V the lowest dissociative ionisation here is e⁻ + ZrPh(OMe)3 → Zr(OMe)3⁺ + Ph + 2 e⁻, at 9.41 eV. It's the lowest in the other methods too.", "In ωB97M-V the lowest dissociative attachment here is e⁻ + ZrPh(OMe)3 → Zr(OMe)3 + Ph⁻, at 2.41 eV. It's the lowest in the other methods too."]}, "structures": [{"species": "ZrPh(OMe)3", "spin": "singlet", "in_ωB97X-D3(BJ)": {"parts": [{"part": "Zr", "count": 1, "Hirshfeld_charge_e": 0.82}, {"part": "Ph", "count": 1, "distances_Å": {"Zr–C": 2.243}, "Hirshfeld_charge_e": -0.22}, {"part": "OMe", "count": 3, "distances_Å": {"Zr–O": 1.924}, "Hirshfeld_charge_e": -0.2}], "angles_degrees": {"C–Zr–O": [105, 106, 107], "O–Zr–O": [112, 114]}, "zero_point_energy_eV": 5.86, "atoms_Å": "Zr 0.000 0.000 0.000; C 0.498 1.155 -2.956; C 0.589 1.158 -4.350; C 0.274 0.003 -5.071; C -0.129 -1.148 -4.391; C -0.216 -1.139 -2.996; C 0.097 0.009 -2.241; H 0.746 2.077 -2.415; H 0.904 2.063 -4.879; H 0.342 0.001 -6.163; H -0.379 -2.055 -4.951; H -0.541 -2.055 -2.487; C -2.293 -2.212 0.919; O -1.335 -1.310 0.450; H -3.098 -1.684 1.460; H -2.747 -2.761 0.076; H -1.838 -2.948 1.605; C 2.993 -0.844 1.156; O 1.751 -0.496 0.622; H 2.912 -1.755 1.774; H 3.391 -0.031 1.787; H 3.718 -1.040 0.347; C -0.833 3.052 0.998; O -0.474 1.795 0.506; H -1.798 3.003 1.533; H -0.068 3.433 1.697; H -0.935 3.773 0.169"}}, {"species": "ZrPh(OMe)3⁺", "spin": "doublet", "⟨S²⟩_in_ωB97M-V": 0.76, "starts_relaxed": {"by the learned potential": 36, "by DFT": 3}, "in_ωB97X-D3(BJ)": {"parts": [{"part": "Zr", "count": 1, "Hirshfeld_charge_e": 0.79, "Hirshfeld_spin": 0.01}, {"part": "Ph", "count": 1, "distances_Å": {"Zr–C": 2.782}, "Hirshfeld_charge_e": 0.58, "Hirshfeld_spin": 0.98}, {"part": "OMe", "count": 3, "distances_Å": {"Zr–O": 1.89}, "Hirshfeld_charge_e": -0.13, "Hirshfeld_spin": 0.0}], "angles_degrees": {"C–Zr–O": [86, 109, 133], "O–Zr–O": [108]}, "zero_point_energy_eV": 5.865, "atoms_Å": "Zr 0.000 0.000 0.000; C -2.373 1.557 0.133; C -1.992 1.423 1.490; C -1.959 0.157 2.090; C -2.308 -0.997 1.358; C -2.687 -0.889 0.007; C -2.702 0.392 -0.532; H -2.386 2.536 -0.356; H -1.705 2.310 2.061; H -1.644 0.058 3.132; H -2.261 -1.981 1.833; H -2.940 -1.773 -0.586; C 1.813 -1.969 1.911; O 0.926 -1.150 1.180; H 1.290 -2.405 2.777; H 2.188 -2.783 1.271; H 2.665 -1.372 2.272; C 1.720 2.801 -0.123; O 0.880 1.671 -0.021; H 1.159 3.708 0.156; H 2.081 2.909 -1.158; H 2.583 2.691 0.552; C 0.354 -1.242 -3.026; O 0.097 -0.736 -1.733; H -0.599 -1.440 -3.543; H 0.932 -0.508 -3.608; H 0.927 -2.180 -2.954"}}, {"species": "ZrPh(OMe)3⁻", "spin": "doublet", "⟨S²⟩_in_ωB97M-V": 0.75, "starts_relaxed": {"by the learned potential": 36, "by DFT": 3}, "in_ωB97X-D3(BJ)": {"parts": [{"part": "Zr", "count": 1, "Hirshfeld_charge_e": 0.55, "Hirshfeld_spin": 0.79}, {"part": "Ph", "count": 1, "distances_Å": {"Zr–C": 2.324}, "Hirshfeld_charge_e": -0.49, "Hirshfeld_spin": 0.08}, {"part": "OMe", "count": 3, "distances_Å": {"Zr–O": 2.003}, "Hirshfeld_charge_e": -0.35, "Hirshfeld_spin": 0.04}], "angles_degrees": {"C–Zr–O": [91, 132], "O–Zr–O": [102, 146]}, "zero_point_energy_eV": 5.766, "atoms_Å": "Zr 0.000 0.000 0.000; C -0.034 0.745 -3.221; C -0.299 0.624 -4.591; C -1.018 -0.475 -5.073; C -1.462 -1.441 -4.164; C -1.185 -1.302 -2.799; C -0.460 -0.210 -2.269; H 0.534 1.618 -2.874; H 0.053 1.394 -5.288; H -1.231 -0.576 -6.144; H -2.031 -2.308 -4.524; H -1.547 -2.078 -2.112; C -2.689 -1.798 0.682; O -1.408 -1.356 0.436; H -3.288 -1.875 -0.251; H -2.690 -2.805 1.153; H -3.244 -1.119 1.366; C 2.806 -1.171 1.220; O 1.543 -0.624 1.115; H 3.090 -1.753 0.317; H 2.879 -1.862 2.087; H 3.585 -0.390 1.359; C 0.138 3.283 -0.366; O 0.428 1.941 -0.248; H -0.602 3.620 0.393; H 1.046 3.910 -0.235; H -0.287 3.530 -1.363"}}], "notes_on_the_results": {"doubts": ["The methods disagree on the spin of ZrPh(OMe)2⁻: the triplet is lower in r²SCAN-D4, by up to 0.02 eV. The relaxed ZrPh(OMe)2⁻ is taken as the singlet in every method."]}, "run_times": ["ωB97X-D3(BJ) relaxations of a neutral species, with its vibrations, and its single points in four functionals and with spin–orbit coupling, and its ions at that structure, its Hartree–Fock orbitals and its dipole in small fields, in PySCF, 2 runs (22 to 27 atoms): 1,626 to 1,813 s each on 16 vCPUs (AMD EPYC).", "search over the ions' shapes, conformers and spins, with the learned potential OrbMol-v2, 5 runs (5 to 27 atoms): 34 to 236 s each on 4 vCPUs (AMD EPYC).", "ωB97X-D3(BJ) relaxations of a cation, with its vibrations, and its single points in four functionals and with spin–orbit coupling, in PySCF, 2 runs (22 to 27 atoms): 880 to 2,395 s each on 16 vCPUs (AMD EPYC).", "ωB97X-D3(BJ) relaxations of an anion, with its vibrations, and its single points in four functionals and with spin–orbit coupling, in PySCF, 2 runs (22 to 27 atoms): 3,267 to 4,654 s each on 16 vCPUs (AMD EPYC).", "ωB97X-D3(BJ) relaxations of a neutral species, with its vibrations, and its single points in four functionals and with spin–orbit coupling, and its ions at that structure, its Hartree–Fock orbitals and its dipole in small fields, in PySCF (16 atoms): 921 s on 8 vCPUs (AMD EPYC).", "ωB97X-D3(BJ) relaxations of a cation, with its vibrations, and its single points in four functionals and with spin–orbit coupling, in PySCF (16 atoms): 540 s on 8 vCPUs (AMD EPYC).", "ωB97X-D3(BJ) relaxations of an anion, with its vibrations, and its single points in four functionals and with spin–orbit coupling, in PySCF (16 atoms): 777 s on 8 vCPUs (Intel Xeon).", "ωB97X-D3(BJ) relaxations of a neutral species, with its vibrations, and its single points in four functionals and with spin–orbit coupling, and its ions at that structure, its Hartree–Fock orbitals and its dipole in small fields, in PySCF, 2 runs (5 to 11 atoms): 64 to 1,164 s each on 4 vCPUs (AMD EPYC).", "ωB97X-D3(BJ) relaxations of a cation, with its vibrations, and its single points in four functionals and with spin–orbit coupling, in PySCF, 2 runs (5 to 11 atoms): 71 to 620 s each on 4 vCPUs (AMD EPYC).", "ωB97X-D3(BJ) relaxations of an anion, with its vibrations, and its single points in four functionals and with spin–orbit coupling, in PySCF, 2 runs (5 to 11 atoms): 70 to 691 s each on 4 vCPUs (AMD EPYC, Intel Xeon).", "search over shapes, conformers and spins, with the learned potential OrbMol-v2 (22 atoms): 51 s on 4 vCPUs (AMD EPYC).", "ωB97X-D3(BJ) relaxations of a cation, with a single point in ωB97M-V, in PySCF (22 atoms): 131 s on 8 vCPUs (AMD EPYC)."]}